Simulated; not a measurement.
{"formula": "Pd2AgAu", "space_group": "I4/mmm", "property": "electric field gradients and quadrupole couplings", "method": {"name": "r²SCAN", "program": "our DFT code", "known_error": "These runs use's own PAW data, which differ from the ground state's."}, "notes": ["The gradients are for atoms at rest. Vzz is the tensor's principal value of largest size. A coupling is the size of eQVzz/h, for the isotope's tabulated quadrupole moment Q (Stone, IAEA, INDC(NDS)-0833, 2021).", "Spin–orbit coupling is left out, which can move the gradients at and beside Au. In our tests it moved some heavy elements' by next to nothing, and Bi's in Bi₂Se₃ by over half."], "caution": "Some of these results are doubtful; see the notes after them.", "structure": {"cell": {"a": 4.018, "c": 7.964}, "sites": [["Pd", "4d", 0, 0.5, 0.25], ["Ag", "2a", 0, 0, 0], ["Au", "2b", 0, 0, 0.5]], "relaxed_in": "r²SCAN", "starting_structure": "a calculated one from the Alexandria database"}, "values": {"sites": {"Pd": {"Vzz_1e21_V_per_m2": -2.43, "asymmetry": 0.0, "isotope": "105Pd", "quadrupole_coupling_size_MHz": 38.8, "highest_NQR_line_MHz": 11.6}, "Ag": {"Vzz_1e21_V_per_m2": 0.2, "asymmetry": 0.0}, "Au": {"Vzz_1e21_V_per_m2": -4.13, "asymmetry": 0.0, "Vzz_axis": "along c", "isotope": "197Au", "quadrupole_coupling_size_MHz": 54.6, "highest_NQR_line_MHz": 27.3}}}, "ground_state": {"method": "r²SCAN", "program": "our DFT code", "energy_above_hull_meV_per_atom": 11, "magnetic_order": "none"}, "notes_on_the_results": {"notes": ["By Löwdin's projections in our DFT code, Au's d orbitals hold 9.75 electrons, and dxy + dx²−y² − (dxz + dyz)/2 − dz² is 0.00, with z along the axis of Vzz. These counts move charge from anions to cations, so they compare only between sites with like neighbours, and to about 0.03 electron. A positive imbalance makes Vzz more positive, but uneven p orbitals, which aren't counted, often outweigh it.", "The gradient at Pd is what is left of large parts that cancel. In our repeats of gradients over 0.3 × 10²¹ V/m² that passed our other checks, our DFT code's and VASP's sizes differed by over a quarter at 3 of 36 sites of Pd.", "The gradient at Au is less sure than the known error says. Those of linear gold(I) were 11 to 38% too small, and those of square-planar gold(III) up to 1.9 mm/s off, most of all where the measured one is near zero.", "At Pd and Ag, a coarser mesh of k-points may change the gradient by up to a quarter, or by 0.04 × 10²¹ V/m² where it is small.", "The remaining notes are on the crystal's structure and ground state.", "The crystal lies 11 meV per atom above another structure of this formula, one built by analogy with a form of LiPd₂Au, in space group Imma."]}, "run_times": {"this_property": ["Our DFT code, r²SCAN single point with electric field gradients (4 atoms, 16,000 k-points): 2.2 min on 4 vCPUs (Intel Xeon).", "Our DFT code, r²SCAN single point with electric field gradients on a coarser k-mesh as a check (4 atoms, 6,400 k-points): 26 s on 4 vCPUs (Intel Xeon).", "Our DFT code, r²SCAN single point (4 atoms, 3,456 k-points): 26 s on 4 vCPUs (Intel Xeon).", "Together these used 12 vCPU-minutes."]}}